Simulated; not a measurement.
{"formula": "K3InF6", "space_group": "Pn-3", "property": "refractive index and optical absorption", "method": {"name": "r²SCAN by independent particles, moved to HSE06's gap, without excitons, local fields, phonons or spin–orbit coupling", "program": "dft", "known_error": "In our tests on 54 crystals with direct gaps over 1.2 eV, it missed the refractive index measured below the gap by 3% on average, while Abbe numbers were about a quarter too high, and absorption near the edge was often only half the measured."}, "notes": ["The onsets rest on HSE06's gap, which is too narrow in such halides, and leave out excitons, which lower a real edge and so take back part of that error. In our tests on five, that gap lay from 1.5 eV under the measured edge of absorption to 0.3 above it.", "The remaining notes are on the crystal's structure and ground state.", "The gap of a halide in r²SCAN is typically 25 to 35% too narrow, by our tests."], "values": {"refractive_index_at_long_wavelengths": 1.4, "electronic_permittivity": 1.95, "refractive_index_at_589_nm": 1.4, "abbe_number": 92, "onset_of_direct_absorption_at_1_per_μm_eV": 8.01, "onset_above_band_gap_eV": 0.41, "onset_of_direct_absorption_at_10_per_μm_eV": 8.37, "direct_absorption_at_589_nm_per_μm": 0, "efficiency_of_an_ideal_solar_cell_0.5_μm_thick_by_direct_absorption_percent": 0.0}, "structure": {"origin_choice": 2, "cell": {"a": 8.966}, "sites": [["K", "2a", 0.25, 0.25, 0.25], ["K", "4b", 0, 0, 0], ["K", "6d", 0.25, 0.75, 0.75], ["In", "4c", 0.5, 0.5, 0.5], ["F", "24h", 0.0389, 0.5499, 0.7769]], "relaxed_in": "r²SCAN", "starting_structure": "a calculated one from the Materials Project"}, "ground_state": {"method": "r²SCAN", "program": "dft", "energy_above_hull_meV_per_atom": 19, "magnetic_order": "none"}, "notes_on_the_results": {"notes": ["Every transition is moved up by 1.35 eV, which makes the least direct gap 7.76 eV, as in HSE06. The band gap in HSE06 is 7.59 eV, and without phonons nothing is absorbed between the two.", "The transition across r²SCAN's least direct gap, at Γ, is forbidden or nearly so: its Kane energy 2|p|²/m is under 0.01 eV. The first transition at that point whose mean Kane energy is 1 eV or more lies 0.27 eV higher.", "Up to 15 eV, the mean ε₂, smoothed by 0.1 eV, has peaks of 1.5 at 9.6 eV, 1.6 at 10.9 eV, 1.7 at 12.9 eV and 1.0 at 14.2 eV.", "The remaining notes are on the crystal's structure and ground state.", "The crystal's relaxation began in space group Fd-3 with 80 atoms in the primitive cell, and ended within 0.03 Å of the higher symmetry of space group Pn-3.", "The crystal lies 19 meV per atom above another structure of this formula, one from OQMD in space group P2_1/c."]}, "run_times": {"this_property": ["HSE06 single point with band energies (40 atoms, 3×3×3 k-mesh, bands at 3 k-points): 37 s on 32 vCPUs (AMD EPYC).", "r²SCAN single point with independent-particle optics (40 atoms, 32 k-points, 317 bands, k·p interpolation between the k-points): 3.4 min on 4 vCPUs (Intel Xeon).", "r²SCAN single point with independent-particle optics (40 atoms, 32 k-points, 1 k-point for the optics, 94 empty bands): 28 s on 4 vCPUs (AMD EPYC).", "Together these used 35 vCPU-minutes."]}}